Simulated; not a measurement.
{"formula": "Cr2FeN", "space_group": "Cmcm", "property": "orbital make-up of the electronic states", "method": {"name": "r²SCAN, with Löwdin's projections of the states", "program": "our DFT code", "known_error": "In our tests on 61 crystals, our DFT code and VASP agreed within 0.05 eV on a centre and 1 point on a share nine times in ten, but another choice of orbitals often changes a share by 10 to 60% of itself, and typically moves a centre by 0.1 eV, or by 0.3 for an early metal's d and 0.7 for a metal's p."}, "notes": ["Our DFT code projects the states on free atoms' orbitals, made orthogonal by Löwdin's method, and our own script averages over energy, so counts and shares are approximate.", "A shell's centre is the mean energy of the middle 80% of its filled states, over all its element's atoms, and its marks are the means around their 10% and 90% points. Its count includes its share of the bonds, so a formally empty shell has one too.", "What a shell has below the lowest energy that is counted, as in the 2s bands of N, O and F, is left out, so its count can be short.", "Energies are from the Fermi level, and states are counted down to −12 eV. A shell may have gaps between its marks, so its centre is a mean and needn't be a level. Weight in a distant band can pull a mark far out, and the centre too.", "Densities of states are of both spins, and are converged to about 5%, except beside narrow peaks and in dips. Those at the Fermi level are averaged over about 0.1 eV, so beside a steep edge they take in its tail.", "The rest of the states lies in shells that aren't named, such as most elements' outer s, or in no orbital, as between the atoms. Most metals' empty p shells aren't projected on, so their neighbours' counts and shares take in part of that weight.", "The remaining notes are on the crystal's structure and ground state.", "r²SCAN can give a metal moments that are too large, or that the real one lacks, and can choose the wrong order.", "r²SCAN puts the magnetic metals Cr, Fe and Co too low in energy beside many of their compounds, so this crystal's energy above the hull may be too high."], "values": {"filled_shells": {"Cr 3d": {"electrons_per_atom": 4.8, "centre_eV": -2.72, "lower_mark_eV": -6.3, "upper_mark_eV": -0.8}, "Fe 3d": {"electrons_per_atom": 6.6, "centre_eV": -3.31, "lower_mark_eV": -4.6, "upper_mark_eV": -0.9}, "N 2p": {"electrons_per_atom": 4.2, "centre_eV": -6.04, "lower_mark_eV": -7.8, "upper_mark_eV": -2.6}}, "states_at_the_fermi_level_per_eV_per_atom": 0.42, "mean_states_per_eV_per_atom_in_ranges_from_the_fermi_level": {"−1.5 to 0 eV": 0.74, "−0.3 to 0 eV": 0.43, "0 to 0.3 eV": 0.64, "0 to 1.5 eV": 0.97}, "shares_at_the_fermi_level_percent": {"Cr 3d": 55, "Fe 3d": 35, "N 2p": 4, "the rest": 6}, "states_at_the_fermi_level_per_eV_per_atom_of_its_element": {"Cr 3d": 0.46, "Fe 3d": 0.58, "N 2p": 0.07}}, "structure": {"cell": {"a": 2.702, "b": 4.791, "c": 13.349}, "sites": [["Cr", "8f", 0, 0.3392, 0.0912], ["Fe", "4c", 0, 0.9732, 0.25], ["N", "4a", 0, 0, 0]], "relaxed_in": "r²SCAN", "starting_structure": "a calculated one from the Open Quantum Materials Database"}, "ground_state": {"method": "r²SCAN", "program": "our DFT code", "energy_above_hull_meV_per_atom": 277, "magnetic_order": "antiferromagnetic"}, "notes_on_the_results": {"notes": ["Within 1.5 eV of the Fermi level the density of states, per eV and atom and averaged over about 0.1 eV, is highest (1.24) at +0.65 eV. Within 1.5 eV of the Fermi level it is lowest (0.40) at −0.05 eV.", "The remaining notes are on the crystal's structure and ground state.", "The crystal's relaxation began in space group P6_3/mmc with 8 atoms in the primitive cell, and didn't keep that symmetry."]}, "run_times": {"this_property": ["Our DFT code, r²SCAN single point with density of states (16 atoms, 312 k-points, 1,680-point k-mesh for the density of states, spin-polarised): 1.7 min on 16 vCPUs (Intel Xeon)."]}}